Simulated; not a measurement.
{"step": "RuCp2* → Ru(cyclo[CCHCHCHCH])(Cp)* + H*", "covered_by": "CH3*, 10 in the cell, or 6.2 a nm²", "abbreviations": {"Cp": "cyclopentadienyl, C5H5"}, "face": "RuAl(100)", "about": "Part of a network of reactions for the thermal atomic layer deposition of RuAl on itself. The slab was cut from the crystal at rev-vdW-DF2's lattice (a = 2.993 Å), and is 8.8 Å thick, with its lowest 57% of atoms held and Al outermost. In rev-vdW-DF2 it had the lowest surface energy of 8 endings of 5 low-index faces that aren't polar, each in its smallest cell, at chemical potentials midway between those of the film's equilibria with its two neighbouring solids. In rev-vdW-DF2's tests of this slab with Cl, CO and an adatom, a finer k-mesh than the energies' moved an energy of adsorption by up to 0.02 eV (0.9%), a wider cell (where the site was the same) by 0.02 eV (0.9%), and more held layers by 0.02 eV (1.2%), where the percentages are of those energies' mean size.", "method": "Plane-wave PAW DFT in our DFT code. rev-vdW-DF2 made the structures and vibrations, from starts that learned potentials proposed, and r²SCAN+rVV10, optB88-vdW and RPBE are single points on those structures. optB88-vdW is close kin to rev-vdW-DF2, so their agreement shows little. RPBE has no dispersion, so it binds large fragments too weakly, to the slab and to each other. A star marks what is adsorbed. Energies are electronic, with no zero-point energy unless they say so. PET-MAD ran with D3 dispersion. The slab is Al72Ru54, with its lowest 72 atoms held, in a cell of 1.61 nm² by 30 Å, with a dipole correction. Its k-mesh is 2×2 shifted for structures and 3×3 for energies, which are extrapolated from a Gaussian smearing of 0.2 eV. Each energy had a search for lower electronic states. rev-vdW-DF2's also tested for a magnet, and the other methods have spin only where it found one. In a bond or a structure the slab's atoms are marked (s) and the layer's (l), and z is from the slab's highest atom under the layer alone. Atoms count as bonded within 1.22 times the sum of their covalent radii plus 0.1 Å, and hollows of different stacking aren't told apart. Wavenumbers are with the slab held still, so by the reduced mass the stretch of a bond to one of its atoms is too low, by up to about half where that atom is much the lighter. The layer is held still too, so the stretch of a heavy atom's bond to one of its light atoms can be several times too low. The layer's copies are spectators, and whatever the equation names is added to them. Every structure has that same count, which stay whole on the slab but are arranged anew, and its energy is taken against the layer alone, as its own search arranged it, which needn't be the lowest way. What is added can squeeze the spectators into the rest of a small cell, which can cost more than on a wide face at this coverage. Only a metal atom that is added, bare or in a complex, may bond to spectators, and not if one of its ligands is their like. Any other bond to one counts as another species, and so as another step. Whether such a layer would form, or last at a process's temperature, isn't tested here. Each reactant and product is at its lowest found, in a cell of its own with the whole layer. But RuCp2* was sought by landing the free molecule, so a lower form may lie behind a barrier. A path may pass through such a form, and the values still count from the given one.", "the_layer_alone_in_rev-vdW-DF2": {"copies_by_their_bonds": {"C to 1 Al": 10}}, "search": "The learned potential PET-MAD began 18 scans and 40 guesses with the bonds half made, tried tops in 112 further arrangements of the spectators, and refined the lowest. DFT tried 3 of its lowest paths, and a lower one may exist. Moves between sites, of the spectators too, are taken to be faster than the step.", "known_errors": ["Against 15 barriers of small molecules on Ru, Rh, Ir and NiAl, derived from measurements (three are those of functionals that match molecular beams, one of them RPBE), the mean absolute error was 0.41 eV (46% of the mean size) in rev-vdW-DF2, 0.50 (55%) in r²SCAN+rVV10, 0.35 (39%) in optB88-vdW and 0.16 (18%) in RPBE. On average rev-vdW-DF2 put the 7 from the gas 0.56 eV (77%) too low, the 5 splittings on the surface 0.29 eV (31%) too low and the 3 recombinations 0.28 eV (22%) too high. In rev-vdW-DF2, 29 differences between them of over 0.2 eV (0.87 on average) were 58% off, and 86% had the right sign. So rev-vdW-DF2 missed our pass mark (0.2 eV and 25%, with differences under 50% off and 85% right in sign). RPBE met it. Trends between faces are barely tested. No measured case had a halogen, a precursor or a large ligand, or was on Mo or a silicide.", "In all 26 whole reactions that were checked against tabulated enthalpies (of metal halides, carbonyls and RuO₄), all four methods put the way from the gaseous precursor to the film too far uphill, by a mean 1.6 to 1.9 eV a molecule (47% to 57% of the mean size). Their spread doesn't show this error, and how it's shared among the steps is unknown.", "That check is of clean faces. Among spectators only two values were checked, water's binding among O on Ru and CO's barrier to burning among O on Rh (with 0.44 of a layer, against the measured 0.5), and the mean absolute error was 0.18 eV (20% of the mean size) in rev-vdW-DF2, 0.33 (37%) in r²SCAN+rVV10, 0.18 (21%) in optB88-vdW and 0.27 (30%) in RPBE. These are too few for a pass.", "A lower arrangement may exist. A fragment that is no step's reactant has seldom had such a start.", "Of 161 random states and tops on covered faces, a search twice as long from another seed found one lower by over 0.1 eV for 29 (18%), by 1.12 eV at most, and only a higher one for 25. It found one for 1 of the 2 that had none.", "In 14 random cases with no spin in the narrower cells, VASP's r²SCAN+rVV10 gave the saddles' heights over their two ends within 0.008 eV of this program's on average (1.0% of their mean size), and 0.04 eV at worst."], "outcome": "The top is a saddle that was converged on DFT's forces, with a negative curvature along its mode. DFT relaxations from its two sides gave the structures before and after it. Those could stop at 0.05 eV/Å, so either may be a shelf and no true minimum.", "top_above_the_reactants_eV": {"covered": {"r²SCAN+rVV10": 1.53, "optB88-vdW": 1.56, "RPBE": 1.75}, "clean": {"rev-vdW-DF2": 0.97, "r²SCAN+rVV10": 1.03, "optB88-vdW": 0.99, "RPBE": 1.3}}, "top_above_the_free_molecule_eV": {"covered": {"r²SCAN+rVV10": 0.71, "optB88-vdW": 0.75, "RPBE": 2.77, "signs": "agree"}, "clean": {"rev-vdW-DF2": 0.43, "r²SCAN+rVV10": 0.44, "optB88-vdW": 0.36, "RPBE": 1.46}}, "rise_of_the_top_from_the_clean_face_eV": {"r²SCAN+rVV10": 0.27, "optB88-vdW": 0.38, "RPBE": 1.31, "signs": "agree"}, "rates": {"about": "By transition-state theory, at kT/h over the highest in free energy of the top and the two sides, with no tunnelling, diffusion or count of equivalent paths. Where two fragments meet, a constant is per site, and is to be multiplied by both coverages. The adsorbate's atoms vibrate harmonically on a rigid slab, with imaginary modes and those under 50 cm⁻¹ raised to that, which understates the entropy of what is loosely bound. They leave out the layer's own vibrations and the entropy of its arrangements. The products apart have no energy here, so no rise to them is counted.", "°C": [200, 300, 400], "forward": {"rev-vdW-DF2_zero_point_change_to_the_top_eV": -0.18, "rev-vdW-DF2_prefactor_over_the_top_at_300_°C_per_s": "3.4e+12", "log10_rate_constant_per_s": {"rev-vdW-DF2": [-1.6, 0.9, 2.7], "r²SCAN+rVV10": [-2.0, 0.6, 2.4], "optB88-vdW": [-2.3, 0.4, 2.2], "RPBE": [-4.2, -1.3, 0.8], "range": [2.6, 2.2, 1.9], "range_without_RPBE": [0.7, 0.5, 0.5]}}, "from_the_gas": {"about": "Of an ideal gas that is trapped at every collision, and then either leaves or takes this step, on 15 sites a nm². It assumes a free way to where the path begins, which may be a ready hole in the layer, so the real chance may be orders of magnitude lower.", "collisions_per_site_and_s_at_10_Pa": [5300.0, 4800.0, 4500.0], "log10_chance_per_collision_if_the_way_in_is_free": {"rev-vdW-DF2": [-12.0, -10.5, -9.4], "r²SCAN+rVV10": [-10.6, -9.4, -8.5], "optB88-vdW": [-11.0, -9.7, -8.7], "RPBE": [-32.6, -27.5, -23.9], "range": [22.0, 18.1, 15.4], "range_without_RPBE": [1.4, 1.1, 0.9]}}}, "in_rev-vdW-DF2": {"apart": {"RuCp2*": "no bond to the slab"}, "along_the_path": {"before": {"parting_C2–H3_Å": 1.09, "bonded": "no bond to the slab"}, "top": {"eV_against_the_top_on_the_structures_mesh": 0.0, "parting_C2–H3_Å": 1.52, "bonded": "C to 1 Al (×2); H to 1 Al"}, "after": {"eV_against_the_top_on_the_structures_mesh": -1.61, "parting_C2–H3_Å": 2.73, "bonded": "C to 1 Al (×2); H to 1 Ru"}}, "at_the_top": {"bonds_to_the_slab_Å": {"C2–Al(s)": [2.27], "H3–Al(s)": [1.81], "C10–Al(s)": [2.43]}, "own_bonds_Å": {"Ru1–C2": 2.18, "Ru1–C4": 2.15, "C2–C4": 1.46, "Ru1–C6": 2.19, "C4–C6": 1.44, "Ru1–C8": 2.19, "C6–C8": 1.43, "Ru1–C10": 2.19, "C2–C10": 1.47, "C8–C10": 1.44, "Ru1–C12": 2.19, "Ru1–C14": 2.2, "C12–C14": 1.43, "Ru1–C16": 2.2, "C14–C16": 1.43, "Ru1–C18": 2.19, "C16–C18": 1.43, "Ru1–C20": 2.19, "C12–C20": 1.43, "C18–C20": 1.43}, "bader_charge_e": -0.53, "bader_charges_e": {"Ru1": 0.66, "C2": -0.49, "C4": -0.17, "C6": -0.12, "C8": -0.12, "C10": -0.34, "C12": -0.1, "C14": -0.1, "C16": -0.1, "C18": -0.1, "C20": -0.1}, "work_function_eV": {"the_layer_alone": 5.01, "with_it": 4.28}, "wavenumbers_cm-1": "1438i 28 41 48 74 85 106 149 186 205 342 377 397 402 437 444 542 554 592 597 765 790 795 810 817 822 825 827 836 846 874 887 894 907 977 990 991 1005 1036 1040 1042 1067 1103 1108 1240 1240 1291 1336 1346 1349 1365 1384 1401 1402 3044 3112 3124 3133 3137 3146 3149 3150 3158", "to_the_nearest_spectators_Å": ["H5–H(l) 2.10", "H9–H(l) 2.14", "H5–H(l) 2.24"], "structure_Å": "Ru1 0.00 0.00 3.84; C2 0.20 -0.08 1.68; H3 0.89 0.73 0.60; C4 -0.21 -1.38 2.21; H5 0.38 -2.30 2.14; C6 -1.49 -1.26 2.85; H7 -2.03 -2.07 3.34; C8 -1.90 0.10 2.77; H9 -2.81 0.52 3.20; C10 -0.90 0.82 2.03; H11 -0.85 1.92 1.97; C12 1.83 -0.19 5.04; H13 2.74 -0.64 4.66; C14 1.48 1.20 4.94; H15 2.09 1.98 4.48; C16 0.20 1.38 5.55; H17 -0.34 2.32 5.63; C18 -0.25 0.11 6.02; H19 -1.19 -0.10 6.52; C20 0.76 -0.86 5.71; H21 0.72 -1.93 5.93; Al(s) 0.97 -0.84 -0.31; Al(s) -1.18 1.30 -0.33; H(l) 0.48 -4.37 2.45; H(l) -4.67 0.21 2.20; H(l) 2.54 -1.75 2.26"}}, "notes": ["In RPBE the reactant lies above the free molecule at this structure, so barriers and rates from that state mean little there."], "run_times": ["a search for a fragment's layers with the learned potential PET-MAD (214 atoms): 13,337 s on 16 vCPUs (Intel Xeon).", "anneals by molecular dynamics, and relaxations with a learned potential, and not DFT (166 atoms): 128 s on one shared H100.", "relaxations with a learned potential, and not DFT (166 atoms): 1 s on one shared H100.", "rev-vdW-DF2 relaxation of a slab in our DFT code, 4 runs (166 atoms): 156 to 810 s each on 16 vCPUs (AMD EPYC, Intel Xeon).", "rev-vdW-DF2 single point on a slab in our DFT code, with a search for lower electronic states, 4 runs (166 to 187 atoms): 47 to 753 s each on 16 vCPUs (AMD EPYC, Intel Xeon).", "a search for a fragment's poses with the learned potential PET-MAD (147 atoms): 1,067 s on 16 vCPUs (AMD EPYC).", "a search for a step's saddles with the learned potential PET-MAD, 2 runs (147 to 187 atoms): 2,346 to 7,113 s each on 16 vCPUs (AMD EPYC, Intel Xeon).", "a search for a fragment's poses among spectators with the learned potential PET-MAD (187 atoms): 878 s on 16 vCPUs (Intel Xeon).", "rev-vdW-DF2 search for a saddle and its ends in our DFT code, with the learned potential PET-MAD choosing the steps (187 atoms): 4,630 s on 16 vCPUs (Intel Xeon).", "r²SCAN+rVV10 single point on a slab in our DFT code, with a search for lower electronic states, 2 runs (166 to 187 atoms): 293 to 341 s each on 16 vCPUs (AMD EPYC, Intel Xeon).", "optB88-vdW single point on a slab in our DFT code, with a search for lower electronic states, 2 runs (166 to 187 atoms): 92 to 135 s each on 16 vCPUs (AMD EPYC, Intel Xeon).", "RPBE single point on a slab in our DFT code, with a search for lower electronic states, 2 runs (166 to 187 atoms): 86 to 164 s each on 16 vCPUs (AMD EPYC, Intel Xeon).", "rev-vdW-DF2 force constants of an adsorbate by finite differences in our DFT code, 4 runs (187 atoms): 1,111 to 3,564 s each on 16 vCPUs (AMD EPYC, Intel Xeon)."]}